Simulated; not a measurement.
{"title": "The residual resistivity of Rh (fcc) with P on sites of Rh, 5.8 for each 100 of all its sites", "composition, at.%": {"Rh": 94.2, "P": 5.8}, "the perfect crystal": "Rh (fcc), Fm-3m (225)", "series": ["The residual resistivity of Rh (fcc) with P on sites of Rh", "The residual resistivity of Rh (fcc) with defects, about 6 for each 100 of all the crystal's sites", "The residual resistivity of metals with P on sites of the host, about 6 for each 100 of all the crystal's sites"], "method": "The Kubo–Greenwood formula, summed by our own script on the levels and velocities of plane-wave PAW DFT in VASP 6.6.1, in r²SCAN, PBEsol and LDA, all on structures that PBEsol relaxed at 400 eV on 2×2×2 k-points. Each method has one self-consistent run on each cell, on 8 other inequivalent k-points, at 400 eV, with a Gaussian smearing of 0.1 eV and the PBE PAW datasets P and Rh. The runs have no spin, and no moments were tried. A periodic cell conducts perfectly by itself, so each one's conductivity, as a mean over directions, was summed with an added scattering rate η of 0.1 to 0.5 eV (a Lorentzian's half width), and fitted to 1/(ρ + aη) + cη. The result is the cells' mean ρ, and the extrapolation is our own. The atoms are at rest, so it leaves out phonons, as well as grain boundaries, surfaces, spin–orbit coupling and localisation beyond the cell.", "structures found by": "Three supercells of different shapes each had 208 Rh sites. In each, 12 random Rh atoms were replaced by P. Each cell was shaken and relaxed on the learned potential PET-MAD, and PBEsol then relaxed its atoms and its cell. The disorder is frozen in, and wasn't annealed. We didn't calculate whether the crystal would hold so much, or would hold it in this form, so a real film may instead have other defects, clusters or a second phase.", "our tests": "We compared about 680 of our results with about 3 defects for each 100 sites, in PBEsol, with the dilute limit by another method and program, which they needn't match exactly. In hosts with ample carriers, about 530 defects with no spin gave a median of 0.99 times that limit, with four fifths between 0.78 and 1.22 times, and all between 0.3 and 2.5. Another 70 weak scatterers, whose limit is under 5 µΩ·cm, gave 0.8 to 2.3 times, and 34 that were run with spin 0.2 to 1.9. In semimetals and other hosts with few carriers, 46 gave 0.1 to 3.3 times. That leaves out the cases that we call unresolved and ten whose guests lay in another place, and no larger amount was compared. The functionals share these errors, so their spread is no bound on them.", "lab check": "This method narrowly passed its lab check on crystals. r²SCAN (or PBEsol, for three with moments) was off by a factor of 1.32 on average, where our limit for passing is 1.35, against the measured residual resistivities of 21 crystals with 2 to 26% of vacancies or solutes. It gave 0.6 to 1.3 times the measured value, but 3.5 times for one nitride whose perfect crystal is unstable. It put in the right order all ten pairs that differ only in amount, and whose measured values differ by over 20%. None had interstitials or exchanged atoms, and none was of NiAl, TiN, Ru, Mo, Rh or Ir.", "results": {"r²SCAN": {"the residual resistivity, in µΩ·cm": 24.4, "the same from each cell alone, µΩ·cm": [24.0, 24.4, 24.7], "the same from η of 0.2 to 0.6 eV, µΩ·cm": 24.8, "the same for the perfect crystal, which should give zero, µΩ·cm": 0.3, "states at the Fermi level, per eV and atom": 1.1, "the perfect crystal's states there": 1.1}, "PBEsol": {"the residual resistivity, in µΩ·cm": 24.4, "the same from each cell alone, µΩ·cm": [24.1, 24.5, 24.8], "the same from η of 0.2 to 0.6 eV, µΩ·cm": 24.9, "the same for the perfect crystal, which should give zero, µΩ·cm": 0.3, "states at the Fermi level, per eV and atom": 1.2, "the perfect crystal's states there": 1.2}, "LDA": {"the residual resistivity, in µΩ·cm": 24.4, "the same from each cell alone, µΩ·cm": [24.0, 24.5, 24.7], "the same from η of 0.2 to 0.6 eV, µΩ·cm": 24.8, "the same for the perfect crystal, which should give zero, µΩ·cm": 0.3, "states at the Fermi level, per eV and atom": 1.2, "the perfect crystal's states there": 1.2}}, "the methods' range, as % of their mean": 0, "the resistivity over the number of defects for each 100 of all the sites, µΩ·cm": {"r²SCAN": 4.2, "PBEsol": 4.2, "LDA": 4.2}, "each element's rough share of the states at the Fermi level within the atoms' spheres, in r²SCAN, %": {"Rh": 100, "P": 0}, "the relaxed cells, in PBEsol": {"density, g/cm³": 12.2, "the perfect crystal's density, g/cm³": 12.7, "swelling over the perfect crystal with as many sites, % by volume (unsure by 0.5 points or more)": -0.4, "the largest principal strain of any cell against the perfect crystal, at equal volumes, % (unsure by up to 2 points)": 0.5, "rms move of the atoms from their sites, Å": 0.11, "shortest and typical distance from an atom of the first element to the nearest of the second, Å": {"P–P": [3.14, 3.69], "P–Rh": [2.32, 2.44], "Rh–Rh": [2.52, 2.63]}}, "the first cell": {"vectors, Å": [[3.762, -9.409, 9.436], [3.772, -7.543, -11.342], [13.172, 5.645, -0.002]], "atoms, Å": [["P", 17.07, -11.36, -1.89], ["P", 9.41, -7.44, -5.65], ["P", 11.16, -11.13, -0.27], ["P", 15.13, -7.47, -0.09], ["P", 13.44, -11.12, 2.01], ["P", 7.27, -3.91, -7.31], ["P", 5.61, -9.51, -3.82], ["P", 15.18, -0.13, -3.88], ["P", 14.99, 0.07, 0.08], ["P", 7.51, -1.91, -1.89], ["P", 7.28, -3.79, 3.66], ["P", 9.55, -3.79, 5.92], ["Rh", 16.93, -3.78, -9.46], ["Rh", 16.93, -5.68, -7.57], ["Rh", 16.95, -7.54, -5.69], ["Rh", 15.07, -11.31, -3.81], ["Rh", 16.95, -9.42, -3.82], ["Rh", 18.84, -7.55, -3.79], ["Rh", 15.07, -13.14, -1.87], ["Rh", 18.79, -9.44, -1.91], ["Rh", 11.3, -5.65, -9.48], ["Rh", 13.16, -3.74, -9.48], ["Rh", 15.04, -1.88, -9.46], ["Rh", 9.43, -9.46, -7.61], ["Rh", 11.33, -7.58, -7.61], ["Rh", 13.18, -5.67, -7.58], ["Rh", 15.05, -3.8, -7.59], ["Rh", 9.42, -11.28, -5.69], ["Rh", 11.12, -9.24, -5.63], ["Rh", 13.17, -7.57, -5.71], ["Rh", 15.06, -5.66, -5.67], ["Rh", 16.97, -3.79, -5.67], ["Rh", 9.45, -13.17, -3.82], ["Rh", 11.33, -11.26, -3.82], ["Rh", 13.17, -9.43, -3.82], ["Rh", 15.06, -7.57, -3.82], ["Rh", 16.97, -5.65, -3.79], ["Rh", 9.42, -15.05, -1.9], ["Rh", 11.32, -13.21, -1.92], ["Rh", 13.14, -11.3, -1.83], ["Rh", 15.14, -9.53, -1.95], ["Rh", 16.9, -7.56, -1.89], ["Rh", 14.97, -11.3, 0.06], ["Rh", 16.9, -9.41, 0.0], ["Rh", 18.83, -7.56, -0.01], ["Rh", 5.65, -7.55, -9.46], ["Rh", 7.56, -5.69, -9.46], ["Rh", 8.93, -3.42, -8.97], ["Rh", 5.66, -9.42, -7.57], ["Rh", 7.56, -7.56, -7.57], ["Rh", 9.45, -5.75, -7.58], ["Rh", 11.31, -3.83, -7.59], ["Rh", 13.18, -1.9, -7.55], ["Rh", 15.06, -0.01, -7.57], ["Rh", 5.67, -11.3, -5.69], ["Rh", 7.58, -9.39, -5.69], ["Rh", 11.26, -5.68, -5.7], ["Rh", 13.18, -3.79, -5.69], ["Rh", 15.05, -1.91, -5.68], ["Rh", 7.49, -11.26, -3.8], ["Rh", 9.38, -9.4, -3.76], ["Rh", 11.27, -7.5, -3.78], ["Rh", 13.18, -5.66, -3.81], ["Rh", 15.05, -3.79, -3.8], ["Rh", 7.55, -13.18, -1.9], ["Rh", 9.42, -11.31, -1.9], ["Rh", 11.32, -9.4, -1.9], ["Rh", 13.2, -7.5, -1.95], ["Rh", 15.07, -5.66, -1.91], ["Rh", 16.97, -3.78, -1.92], ["Rh", 7.54, -15.06, -0.02], ["Rh", 9.54, -13.13, 0.03], ["Rh", 13.38, -9.21, -0.07], ["Rh", 16.93, -5.67, -0.02], ["Rh", 15.08, -9.39, 1.91], ["Rh", 16.95, -7.53, 1.88], ["Rh", 3.77, -7.55, -7.56], ["Rh", 5.68, -5.66, -7.58], ["Rh", 5.65, -7.58, -5.66], ["Rh", 7.55, -5.7, -5.67], ["Rh", 9.31, -3.71, -5.86], ["Rh", 11.29, -1.91, -5.68], ["Rh", 13.21, 0.0, -5.64], ["Rh", 7.5, -7.57, -3.77], ["Rh", 9.4, -5.66, -3.81], ["Rh", 11.27, -3.78, -3.82], ["Rh", 13.21, -1.87, -3.78], ["Rh", 5.66, -11.3, -1.9], ["Rh", 7.51, -9.42, -1.89], ["Rh", 9.41, -7.53, -1.88], ["Rh", 11.31, -5.67, -1.91], ["Rh", 13.16, -3.78, -1.91], ["Rh", 15.05, -1.9, -1.89], ["Rh", 7.54, -11.31, -0.01], ["Rh", 9.43, -9.42, 0.01], ["Rh", 11.32, -7.55, 0.0], ["Rh", 13.22, -5.69, -0.02], ["Rh", 15.05, -3.78, -0.01], ["Rh", 7.54, -13.19, 1.87], ["Rh", 9.43, -11.33, 1.91], ["Rh", 11.5, -9.69, 1.7], ["Rh", 13.18, -7.54, 1.9], ["Rh", 15.06, -5.68, 1.86], ["Rh", 16.94, -3.77, 1.88], ["Rh", 13.17, -9.41, 3.79], ["Rh", 15.07, -7.53, 3.78], ["Rh", 16.94, -5.66, 3.76], ["Rh", 3.75, -5.67, -5.66], ["Rh", 5.62, -3.78, -5.62], ["Rh", 7.5, -1.88, -5.63], ["Rh", 3.76, -7.55, -3.78], ["Rh", 5.64, -5.66, -3.78], ["Rh", 7.53, -3.76, -3.76], ["Rh", 9.39, -1.91, -3.76], ["Rh", 11.3, -0.01, -3.78], ["Rh", 13.2, 1.86, -3.77], ["Rh", 5.64, -7.54, -1.9], ["Rh", 7.52, -5.66, -1.9], ["Rh", 9.42, -3.77, -1.9], ["Rh", 11.31, -1.89, -1.91], ["Rh", 13.21, -0.01, -1.89], ["Rh", 5.65, -9.42, 0.01], ["Rh", 7.52, -7.53, -0.01], ["Rh", 9.43, -5.66, -0.02], ["Rh", 11.31, -3.77, -0.01], ["Rh", 13.19, -1.88, -0.01], ["Rh", 5.67, -11.29, 1.88], ["Rh", 7.54, -9.41, 1.89], ["Rh", 9.44, -7.56, 1.87], ["Rh", 11.32, -5.67, 1.87], ["Rh", 13.18, -3.78, 1.87], ["Rh", 15.05, -1.88, 1.86], ["Rh", 7.54, -11.3, 3.78], ["Rh", 9.43, -9.41, 3.75], ["Rh", 11.3, -7.55, 3.75], ["Rh", 13.19, -5.66, 3.77], ["Rh", 15.06, -3.77, 3.77], ["Rh", 13.18, -7.53, 5.66], ["Rh", 15.06, -5.64, 5.67], ["Rh", 16.95, -3.76, 5.65], ["Rh", 1.89, -3.77, -5.65], ["Rh", 3.7, -3.81, -3.76], ["Rh", 5.65, -1.87, -3.73], ["Rh", 7.52, -0.01, -3.75], ["Rh", 3.69, -5.67, -1.9], ["Rh", 5.63, -3.78, -1.9], ["Rh", 9.42, 0.0, -1.9], ["Rh", 11.31, 1.89, -1.89], ["Rh", 13.16, 3.76, -1.89], ["Rh", 3.75, -7.54, -0.02], ["Rh", 5.64, -5.65, -0.01], ["Rh", 7.54, -3.76, -0.05], ["Rh", 9.42, -1.9, -0.04], ["Rh", 11.29, 0.0, 0.0], ["Rh", 13.21, 1.84, -0.01], ["Rh", 5.65, -7.53, 1.89], ["Rh", 7.54, -5.63, 1.9], ["Rh", 9.44, -3.8, 1.84], ["Rh", 11.25, -1.89, 1.91], ["Rh", 13.17, -0.01, 1.87], ["Rh", 5.65, -9.41, 3.78], ["Rh", 7.55, -7.51, 3.77], ["Rh", 9.45, -5.66, 3.72], ["Rh", 11.32, -3.79, 3.74], ["Rh", 13.16, -1.88, 3.75], ["Rh", 15.06, -0.01, 3.75], ["Rh", 5.65, -11.28, 5.65], ["Rh", 7.54, -9.38, 5.65], ["Rh", 9.41, -7.51, 5.64], ["Rh", 11.26, -5.62, 5.64], ["Rh", 13.18, -3.77, 5.64], ["Rh", 15.06, -1.88, 5.64], ["Rh", 11.3, -7.52, 7.55], ["Rh", 13.16, -5.63, 7.57], ["Rh", 15.03, -3.75, 7.56], ["Rh", 1.88, -3.75, -1.89], ["Rh", 3.77, -1.88, -1.89], ["Rh", 5.64, 0.03, -1.88], ["Rh", 3.72, -3.81, -0.03], ["Rh", 5.67, -1.89, -0.05], ["Rh", 7.53, -0.02, -0.04], ["Rh", 9.41, 1.88, -0.01], ["Rh", 11.28, 3.79, -0.01], ["Rh", 3.75, -5.66, 1.85], ["Rh", 5.65, -3.78, 1.84], ["Rh", 7.56, -1.91, 1.87], ["Rh", 9.42, -0.01, 1.87], ["Rh", 11.29, 1.88, 1.88], ["Rh", 3.76, -7.54, 3.76], ["Rh", 5.64, -5.64, 3.77], ["Rh", 9.17, -2.28, 3.98], ["Rh", 11.25, -0.02, 3.77], ["Rh", 5.65, -7.51, 5.65], ["Rh", 7.63, -5.47, 5.55], ["Rh", 11.26, -1.9, 5.63], ["Rh", 5.65, -9.41, 7.54], ["Rh", 7.52, -7.5, 7.53], ["Rh", 9.41, -5.65, 7.56], ["Rh", 1.88, -1.87, -0.01], ["Rh", 3.77, 0.01, -0.01], ["Rh", 5.67, 1.91, 0.04], ["Rh", 1.88, -3.76, 1.88], ["Rh", 3.76, -1.88, 1.87], ["Rh", 5.67, -0.01, 1.85], ["Rh", 3.76, -3.76, 3.76], ["Rh", 3.77, -5.64, 5.66], ["Rh", 3.78, -7.52, 7.55], ["Rh", 7.55, -16.94, -1.91]]}, "run_times": ["relaxations with the learned potential PET-MAD, and not DFT, 4 runs (208 atoms): 39 to 147 s each on 4 vCPUs (AMD EPYC).", "PBEsol relaxation, in VASP, 6 runs (208 atoms): 1,138 to 7,398 s each on 32 vCPUs (AMD EPYC, Intel Xeon).", "r²SCAN single point with optical matrix elements, in VASP, 6 runs (208 atoms): 2,583 to 6,395 s each on 32 vCPUs (AMD EPYC).", "PBEsol single point with optical matrix elements, in VASP, 6 runs (208 atoms): 1,540 to 4,596 s each on 32 vCPUs (AMD EPYC, Intel Xeon).", "LDA single point with optical matrix elements, in VASP, 6 runs (208 atoms): 1,987 to 3,843 s each on 32 vCPUs (AMD EPYC)."]}